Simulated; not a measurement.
{"formula": "MgAg2Zn6", "space_group": "Immm", "property": "plasma frequency and Fermi velocity", "method": {"name": "r²SCAN", "program": "The DFT code and BoltzTraP2 26.3.1", "known_error": "In our tests on 28 metals, its plasma frequencies missed the measured ones by 13% in the median and were mostly too high, most of all in the magnets Fe and FeSn, at 1.7 and 2.6 times the measured."}, "notes": ["BoltzTraP2 interpolated the bands from 5466 irreducible k-points. The sums over the Fermi surface are at 300 K, without spin–orbit coupling. The plasma frequency is Drude's, unscreened. All electrons are taken to have one mean free path λ, which isn't calculated. Correlations that make electrons heavier are left out."], "structure": {"cell": {"a": 2.941, "b": 7.393, "c": 13.181}, "sites": [["Mg", "2a", 0, 0, 0], ["Ag", "4j", 0.5, 0, 0.3514], ["Zn", "4h", 0, 0.1732, 0.5], ["Zn", "8l", 0, 0.3232, 0.3266]], "relaxed_in": "r²SCAN", "starting_structure": "a calculated one from the Alexandria database"}, "values": {"plasma_frequency_eV": 7.48, "rms_fermi_velocity_1e5_m_per_s": 11.2, "resistivity_times_mean_free_path_1e-16_ohm_m2": 10.4, "lowest_plasma_frequency_eV": 7.42, "highest_plasma_frequency_eV": 7.53, "resistivity_times_mean_free_path_along_best_axis_1e-16_ohm_m2": 9.61, "resistivity_times_mean_free_path_along_worst_axis_1e-16_ohm_m2": 11.2}, "ground_state": {"method": "r²SCAN", "program": "dft", "energy_above_hull_meV_per_atom": 64, "magnetic_order": "none"}, "notes_on_the_results": {"notes": ["The plasma frequency is 7.53 eV along a, 7.49 along c and 7.42 along b, with a root mean square of 7.48. On their own k-mesh, these sums have 0.27 states per eV and atom at the Fermi level.", "The resistivity times λ is 9.61 × 10⁻¹⁶ Ω m² along a, 10.7 along b and 11.2 along c, with a harmonic mean of 10.4."]}, "run_times": {"this_property": ["r²SCAN single point with band energies (9 atoms, 320 k-points, bands at 98 k-points): 22 s on 4 vCPUs (AMD EPYC).", "r²SCAN single point with band energies, 16 runs (9 atoms, 320 k-points): from 9 s to 19 s (both of those: bands at 781 k-points) on 16 vCPUs (AMD EPYC), summing to 4.0 min.", "BoltzTraP2, band interpolation and Boltzmann transport, 4 runs (9 atoms, 5 bands): from 11 s (98 irreducible k-points) to 25 s (1,773 irreducible k-points) on 4 vCPUs (Intel Xeon), summing to 64 s.", "BoltzTraP2, band interpolation and Boltzmann transport (9 atoms, 5 bands, 5,466 irreducible k-points): 2.6 min on 32 vCPUs (AMD EPYC).", "Together these used 2.6 vCPU-hours."]}}